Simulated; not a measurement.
{"formula": "Mg2RhPt3Si4", "space_group": "P-4m2", "property": "relaxed structure and formation energy", "method": {"name": "r²SCAN", "program": "dft", "known_error": "On alloys and other crystals with few anions or none in our tests, it missed measured formation enthalpies by 0.05 eV per atom and volumes by 1.5% on average. Its competing phases and elements may have used any of our builds. Put on one zero, their energies agreed within 0.13 meV per atom in nine of ten, but about one magnetic run in fifty ended in another state."}, "notes": ["A learned potential took the relaxation's first steps, and DFT finished it. No distortion of lower symmetry was looked for, except any that an order of spins or orbitals brings, so the crystal may be unstable against one.", "The values with spin–orbit coupling rest on a further run, with no atom moved. All the others leave it out.", "The hull is built from a list of measured and predicted phases of these elements, in the same method. Most of those were relaxed by a learned potential and then loosely by DFT, which in a few left the potential's cell as it was.", "In our tests the cohesive energies of 22 transition metals missed by 0.4 eV per atom on average, and a compound carries its elements' errors in proportion.", "The states at the Fermi level are averaged over about 0.1 eV.", "A label such as Pt1 counts that element's sites, in the structure's order.", "The formation energy is relative to hcp Mg, fcc Rh, fcc Pt and diamond Si.", "Our list of phases has no other structure of this formula, so none was compared."], "structure": {"cell": {"a": 3.923, "c": 10.406}, "sites": [["Mg", "2g", 0, 0.5, 0.244], ["Rh", "1a", 0, 0, 0], ["Pt", "1b", 0.5, 0.5, 0], ["Pt", "2g", 0, 0.5, 0.6391], ["Si", "1c", 0.5, 0.5, 0.5], ["Si", "1d", 0, 0, 0.5], ["Si", "2g", 0, 0.5, 0.8656]], "relaxed_in": "r²SCAN", "before_relaxation": {"source": "a calculated one from the Alexandria database", "space_group": "P-4m2", "cell": {"a": 3.932, "c": 10.576}, "sites": [["Mg", "2g", 0, 0.5, 0.2414], ["Rh", "1a", 0, 0, 0], ["Pt", "1b", 0.5, 0.5, 0], ["Pt", "2g", 0, 0.5, 0.6407], ["Si", "1c", 0.5, 0.5, 0.5], ["Si", "1d", 0, 0, 0.5], ["Si", "2g", 0, 0.5, 0.8654]]}}, "values": {"formation_energy_eV_per_atom": -0.71, "energy_above_hull_meV_per_atom": 86, "cohesive_energy_eV_per_atom": 5.17, "band_gap_eV": 0.0, "states_at_fermi_level_per_eV_per_atom": 0.32, "unenhanced_sommerfeld_coefficient_mJ_per_K2_per_mol_of_atoms": 0.75, "density_g_per_cm3": 8.81, "volume_Å3_per_atom": 16.01, "magnetic_order": "none", "formation_energy_with_spin_orbit_eV_per_atom": -0.705, "band_gap_with_spin_orbit_eV": 0.0, "states_at_fermi_level_with_spin_orbit_per_eV_per_atom": 0.32, "dimensions_of_bonding": 3, "is_polar": false, "nearest_neighbours_Å": {"Pt–Si": 2.36, "Rh–Si": 2.41, "Mg–Si": 3.0}, "neighbours": {"Mg": "8 Si (4 at 3.00 and 4 at 3.31 Å), 6 Pt (4 at 3.03 and 2 at 3.21 Å) and 2 Rh at 3.21 Å [1 more Si at 3.94 Å]", "Rh": "4 Si at 2.41 Å, 4 Pt at 2.77 Å and 4 Mg at 3.21 Å", "Pt1": "4 Si at 2.41 Å, 4 Rh at 2.77 Å and 4 Mg at 3.21 Å", "Pt2": "5 Si (1 at 2.36 and 4 at 2.44 Å) and 4 Mg at 3.03 Å", "Si1 and Si2": "4 Pt at 2.44 Å, 4 Si at 2.77 Å and 4 Mg at 3.31 Å [distorted cuboctahedron]", "Si3": "3 Pt (1 at 2.36 and 2 at 2.41 Å), 2 Rh at 2.41 Å and 4 Mg at 3.00 Å"}, "shortest_distances_of_other_pairs_Å": {"Mg–Mg": 3.92, "Rh–Rh": 3.92, "Pt–Pt": 3.92}, "lowest_mixture_of_other_formulas": [{"formula": "Mg4Pt4Si3", "space_group": "C2/c", "share_of_atoms": 0.55, "formation_energy_eV_per_atom": -0.844, "structure_is_by_analogy": true}, {"formula": "RhPtSi2", "space_group": "P2_1/m", "share_of_atoms": 0.4, "formation_energy_eV_per_atom": -0.831, "structure_is_from": "our own calculations"}, {"formula": "Si", "share_of_atoms": 0.05}], "energy_above_that_mixture_meV_per_atom": 86}, "notes_on_the_results": {"notes": ["No lower state came from starting with parallel spins."]}, "run_times": {"relaxation_and_ground_state": ["The learned potential PET-MAD, first guess at the structure, which DFT may not use (10 atoms): 11 s on 4 vCPUs (AMD EPYC).", "r²SCAN single point, 5 runs (10 atoms): from 9 s (196 k-points, light settings) to 17 s (588 k-points) on 4 vCPUs (AMD EPYC), summing to 64 s.", "r²SCAN relaxation, 2 runs (10 atoms, 5 steps): 11 s (256 k-points) and 13 s (588 k-points) on 16 vCPUs (AMD EPYC).", "r²SCAN single point with band energies (10 atoms, 294 k-points, bands at 149 k-points): 13 s on 16 vCPUs (AMD EPYC).", "r²SCAN single point with density of states (10 atoms, 128 k-points, 1,024-point k-mesh for the density of states): 23 s on 4 vCPUs (AMD EPYC).", "r²SCAN+SOC single point with density of states (10 atoms, 128 k-points, 1,024-point k-mesh for the density of states): 19 s on 16 vCPUs (AMD EPYC).", "Together these used 21 vCPU-minutes."]}}